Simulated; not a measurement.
{"formula": "Hf7ZrO16", "space_group": "P1", "property": "Pockels effect", "method": {"name": "r²SCAN perturbation theory for χ⁽²⁾, the Raman tensors, the Born charges and the vibrations at Γ, in a clamped cell at 0 K and at low optical frequency", "program": "The DFT code, with our own scripts for combining those by Veithen, Gonze and Ghosez's formula", "known_error": "In our tests on ten bulk crystals with gaps over 1.5 eV in r²SCAN, a main entry was typically 16% from the measured one and 0.6 to 1.3 times it, but three or four times off against films of AlN and GaN, and other entries were rougher."}, "notes": ["r is in Voigt's notation, with x along a, y along b and z normal to both. Symmetry gives the entries that aren't listed, and all change sign in the inverted crystal.", "Each largest value is over all polarisations of the light and directions of the field. The field's sense, which isn't given, is the one that makes r positive, and its parts' signs follow that.", "A field E changes the refractive index n by −n³rE/2.", "The electrons' and the ions' parts are given for the six largest entries only.", "The values leave out spin–orbit coupling.", "The remaining notes are on the crystal's structure and ground state.", "The gap in r²SCAN is typically 20 to 30% too narrow, by our tests."], "values": {"largest_r_pm_per_V": 6.82, "largest_n3r_pm_per_V": 68.5, "largest_n3r_over_the_permittivity_along_the_field_pm_per_V": 3.03, "of_the_largest_r": {"light_polarised": "at θ = 1° from z and φ = −159° from x", "field": "at θ = 89° from z and φ = 136° from x", "electrons_part_pm_per_V": 0.82, "ions_part_pm_per_V": 5.99, "clamped_permittivity_along_the_field": 22.6, "vibrations_that_give_most": [{"frequency_cm-1": 314, "part_pm_per_V": 1.51, "kinetic_energy": "83% on O and 12% on Hf"}, {"frequency_cm-1": 163, "part_pm_per_V": 1.45, "kinetic_energy": "46% on Hf and 45% on O"}, {"frequency_cm-1": 335, "part_pm_per_V": 1.01, "kinetic_energy": "81% on O and 12% on Hf"}]}, "r_pm_per_V": {"r31": -4.87, "r32": 4.77, "r61": -3.16, "r62": 3.09, "r12": -2.44, "r21": 2.19, "r53": -1.34, "r43": 1.33, "r11": 0.63, "r22": -0.62, "r33": 0.14, "r23": -0.13, "r42": -0.08, "r63": -0.06, "r41": -0.05, "r52": -0.04, "r13": 0.03, "r51": 0.02}, "electrons_parts_pm_per_V": {"r31": -0.59, "r32": 0.58, "r61": -0.62, "r62": 0.61, "r12": -0.64, "r21": 0.62}, "ions_parts_pm_per_V": {"r31": -4.28, "r32": 4.19, "r61": -2.53, "r62": 2.48, "r12": -1.8, "r21": 1.57}, "refractive_indices_for_light_polarised": {"at θ = 1° from z and φ = 85° from x": 2.158, "at θ = 90° from z and φ = −44° from x": 2.164, "at θ = 89° from z and φ = −134° from x": 2.212}}, "structure": {"cell": {"a": 7.137, "b": 7.146, "c": 7.276, "alpha": 119.25, "beta": 119.16, "gamma": 90.33}, "sites": [["Hf", "1a", 0, 0, 0], ["Hf", "1a", 0.0167, 0.0165, 0.4999], ["Hf", "1a", 0.0326, 0.5323, 0.5653], ["Hf", "1a", 0.0493, 0.5493, 0.065], ["Hf", "1a", 0.4997, 0.4991, 0.0001], ["Hf", "1a", 0.5324, 0.0313, 0.5646], ["Hf", "1a", 0.5497, 0.0486, 0.0646], ["Zr", "1a", 0.5174, 0.5161, 0.5013], ["O", "1a", 0.0004, 0.8604, 0.6645], ["O", "1a", 0.1216, 0.3709, 0.7642], ["O", "1a", 0.1782, 0.928, 0.3012], ["O", "1a", 0.1861, 0.5481, 0.398], ["O", "1a", 0.3207, 0.1787, 0.1639], ["O", "1a", 0.3693, 0.7268, 0.8975], ["O", "1a", 0.389, 0.1384, 0.8005], ["O", "1a", 0.4096, 0.6602, 0.2634], ["O", "1a", 0.5011, 0.359, 0.6654], ["O", "1a", 0.6224, 0.8726, 0.7653], ["O", "1a", 0.6784, 0.4272, 0.2992], ["O", "1a", 0.6877, 0.0481, 0.3991], ["O", "1a", 0.8202, 0.6811, 0.1643], ["O", "1a", 0.8688, 0.2279, 0.8988], ["O", "1a", 0.8918, 0.6402, 0.802], ["O", "1a", 0.9104, 0.1598, 0.2646]], "relaxed_in": "r²SCAN", "starting_structure": "an ordered model of a disordered alloy, made by putting other elements into a structure from the Materials Project or the Crystallography Open Database and relaxing it with the learned potential PET-OMat"}, "ground_state": {"method": "r²SCAN", "program": "dft", "energy_above_hull_meV_per_atom": 20, "magnetic_order": "none"}, "notes_on_the_results": {"notes": ["The electrons' response keeps r²SCAN's own gap, which is about 4.8 eV on its k-mesh, though a mesh can miss the band edges. The cell is clamped, as above its acoustic resonances, so the part that a piezoelectric strain adds is left out.", "The product n³r is largest for about the same light and field as r.", "The ratio of n³r to the clamped permittivity along the field is largest for about the same light and field as r."]}, "run_times": {"this_property": ["r²SCAN DFPT Raman tensors and χ⁽²⁾ with their ground state (24 atoms, 3×3×3 k-mesh, further k-points of its own for the field's response): 2.3 min on 16 vCPUs (AMD EPYC).", "r²SCAN DFPT Γ-point phonons, permittivity and Born charges with their ground state (24 atoms, 48 k-points, further k-points of its own for the field's response): 2.4 min on 16 vCPUs (AMD EPYC).", "Together these used 75 vCPU-minutes."]}}